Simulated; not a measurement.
{"formula": "MnCO3", "space_group": "R-3c", "property": "relaxed structure and ground state", "method": {"name": "revPBE+D3", "program": "dft", "in_general": "The crystal is relaxed with density functional theory in a plane-wave PAW code, using revPBE+D3, with spin. That is revPBE, a GGA functional, with the D3(BJ) correction for dispersion forces. DFT starts from a learned potential's guess (PET-MAD or PET-OMat) where that lies near the starting structure, and from the starting structure too where the guess goes far. A few collinear magnetic orders are tried wherever a moment survives, and the relaxation keeps the starting symmetry unless such an order lowers it. All this is at 0 K, for perfectly ordered crystals, without zero-point energy, spin–orbit coupling or a Hubbard U."}, "caution": "Some of these results are doubtful; see the notes after them.", "structure": {"cell": {"a": 4.805, "c": 15.576}, "sites": [["Mn", "6b", 0, 0, 0], ["C", "6a", 0, 0, 0.25], ["O", "18e", 0.2698, 0, 0.25]], "relaxed_in": "revPBE+D3", "starting_structure": "a measured one from the Crystallography Open Database", "before_relaxation": {"space_group": "R-3c", "cell": {"a": 4.773, "c": 15.642}, "sites": [["Mn", "6b", 0, 0, 0], ["C", "6a", 0, 0, 0.25], ["O", "18e", 0.2695, 0, 0.25]]}}, "values": {"volume_Å3_per_atom": 10.38, "density_g_per_cm3": 3.68, "formation_energy_eV_per_atom": -1.464, "band_gap_eV": 2.5, "least_direct_gap_eV": 2.53, "magnetic_order": "antiferromagnetic", "net_spin_moment_μB_per_formula_unit": 0.0, "largest_atomic_spin_moment_μB": 4.2}, "measured": ["Measured at an unlisted temperature: a = 4.773 Å and c = 15.642 Å (Maslen et al., Acta Crystallographica B, 1995; COD 2101387). The relaxed volume is 0.9% larger. In the measured cell, the relaxed fractional coordinates put every atom within 0.01 Å of its measured place."], "notes_on_the_results": {"notes": ["Relaxed MnCO₃: space group R-3c, 10 atoms in the primitive cell, 10.38 Å³ per atom, 3.68 g/cm³", "Neighbours: Mn has 6 O at 2.20 Å [MnO₆ octahedron]. C has 3 O at 1.30 Å. O has 1 C at 1.30 Å and 2 Mn at 2.20 Å. The shortest Mn–Mn distance is 3.80 Å.", "Formation energy: −1.464 eV per atom, from antiferromagnetic γ-Mn (space group I4/mmm, not its usual form), graphite (space group P6_3/mmc) and O₂ molecules.", "D3's coefficients for Mn aren't steady in this crystal. As its lengths go from 85% to 102%, their change moves D3's energy by 136 meV per atom, by the program s-dftd3. In our tests of HSE06+D3, crystals in which it moved by over 8 meV per atom typically came out 2% larger in volume than in r²SCAN+rVV10, and others 3% smaller. So this cell and its energy may be false.", "Magnetism: antiferromagnetic, with no net moment. Spins are opposed in all of the Mn–Mn pairs at 3.80 Å and in none at 4.80 Å. The spins form alternating (001) layers, 2.6 Å apart. The moments within atomic spheres, whose radii are about 0.4 of each atom's shortest bond and so grow with it, are Mn ±4.20 μB.", "This is the lowest state found from six collinear starts. On the structure relaxed from parallel spins, rougher runs with fewer k-points give the states these energies in meV per Mn, by the share of Mn–Mn pairs that are opposed: this order (all at 3.80 Å and none at 4.80 Å), −36; 2/3 at 3.80 Å and 2/3 at 4.80 Å, −25; half at 3.80 Å and 2/3 at 4.80 Å, −23; 1/3 at 3.80 Å and 2/3 at 4.80 Å, −19.7; parallel, 0. With the full k-points, and relaxed only where that promised a gain, this state lies 36 meV per Mn below parallel spins. Relaxing this order promised next to no gain, so its structure is the one to which the parallel start relaxed. The list leaves out further states, from −18.5 up.", "Band gap (revPBE+D3): 2.50 eV, indirect, from the zone-boundary point k = (0.5, 0, 0.5) to the zone-boundary point k = (0, 0, 1.5). The least direct gap is 2.53 eV, at the zone-boundary point k = (0, 0, 1.5). Here k is in the reciprocal axes of the conventional cell."], "on_the_method": {"caveats": ["D3's coefficients for Mn aren't steady in this crystal. As its lengths go from 85% to 102%, their change moves D3's energy by 136 meV per atom, by the program s-dftd3. In our tests of HSE06+D3, crystals in which it moved by over 8 meV per atom typically came out 2% larger in volume than in r²SCAN+rVV10, and others 3% smaller. So this cell and its energy may be false.", "D3's coefficients change steeply with this crystal's size, which may have given it a false cell, energy, modulus or magnetic order."]}}, "run_times": {"this_calculation": ["revPBE+D3 single point, 9 runs (spin-polarised): from 7 s (10 atoms, 4×4×4 k-mesh, light settings) to 21 s (10 atoms, 432 k-points) on 4 vCPUs (Intel Xeon), summing to 95 s.", "revPBE+D3 relaxation (10 atoms, 108 k-points, spin-polarised, 5 steps): 17 s on 4 vCPUs (Intel Xeon).", "revPBE+D3 single point with band energies (10 atoms, 432 k-points, bands at 140 k-points, spin-polarised): 9 s on 16 vCPUs (Intel Xeon).", "revPBE+D3 single point with band energies (10 atoms, 432 k-points, bands at 51 k-points, spin-polarised): 23 s on 4 vCPUs (Intel Xeon).", "s-dftd3, D3 dispersion energies at several volumes (10 atoms): 1 s on 4 vCPUs (AMD EPYC).", "Together these used 11 vCPU-minutes."]}}